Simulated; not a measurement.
{"conductor": "Ir (fcc)", "grain_boundary": "asymmetric 8.9° tilt boundary about [111], (0 1 -1)/(1 5 -6)", "series": ["Asymmetric tilt boundaries about [111] in Ir (fcc)", "The asymmetric 8.9° tilt boundary about [111], (0 1 -1)/(1 5 -6) in cubic conductors"], "method_of_the_energies": "Plane-wave PAW DFT in our DFT code, at 0 K, without vibrations or spin–orbit coupling. The periodic cell has 395 atoms, and two boundaries about 25 Å apart, which an inversion makes alike. r²SCAN relaxed its atoms (to 0.015 eV/Å, on a coarser mesh, and without the program's test for saddles) and its third vector. The energies are single points on a mesh of 18 k-points in the whole zone, in a single layer along the normal, with a Gaussian smearing of 0.15 eV extrapolated to none, and with the search for lower electronic states on. Those in PBEsol and RPBE are on r²SCAN's structures, scaled evenly to each method's own bulk volume. The plane waves fade out smoothly around 570 eV in r²SCAN, 450 eV in PBEsol and 450 eV in RPBE. The boundary's energy is the excess over the perfect crystal, strained as each grain is, on the same k-points in the plane, so that much of their error cancels.", "method_of_the_resistance": "Landauer transmission at zero bias between two semi-infinite perfect crystals, from plane-wave PAW DFT in our DFT code, in r²SCAN, PBEsol, LAK (the meta-GGA of Lebeda, Aschebrock and Kümmel) and PBEsol+SOC (with spin–orbit coupling), all on one structure. The junction's potential comes from a slab of 381 atoms, with about 11 Å or more of each crystal, k-points that span 38 Å or more, a Gaussian smearing of 0.1 eV and no search for lower electronic states. Each crystal's potential comes from a bulk run of its own. The plane waves fade out smoothly around 570 eV in r²SCAN, 330 eV in PBEsol, 570 eV in LAK and 330 eV in PBEsol+SOC. The conductance per area, G, is averaged over the electrons' energies at 300 K, with the atoms at rest, and is summed over 44 inequivalent k-points in r²SCAN, on a fixed mesh of 14×6. With G₁ and G₂ the perfect crystals' ballistic conductances, the specific resistance is 1/G − (1/G₁ + 1/G₂)/2, a formula that takes the arriving electrons' directions to be randomised. 1 fΩ m² is 10⁻¹⁵ Ω m². The junction is one boundary of the periodic cell, cut midway to the next on each side, and not relaxed again. The program's second, refined self-consistent run was left out. With 15 Å of each crystal a method lacked memory, so all were run again in this shorter slab, and the table of runs has both sets.", "structure_found_by": "Learned potentials only proposed the structures. 2 independent searches, and one more from their best, made 1,107 trials on the learned NEP89 and PET-MAD-XS, many with annealing, that varied the grains' slide and the boundary's number of atoms. The learned PET-MAD ranked the best. r²SCAN relaxed 5 candidates, and this is the lowest that ended soundly, as the relaxation's mesh ranked them. No larger repeat was tried, and the search kept the boundary to a layer about 10 Å thick.", "tests": "These tests began from our usual meshes, which have a single layer of k-points along the normal. We tested one randomly drawn high-angle boundary in each of nine conductors, in r²SCAN. Grains about 1.7 times as thick changed the energy by at most 3%. Outside MoSi2, they changed the resistance by 4% in Cu and by under 2% in the rest. In six, 18 Å of each crystal in place of 11, and a finer sum over k-points, each changed the resistance by under 1%. MoSi2's changed by 7% with a longer slab and by 2% with a finer sum. Searches twice as long, from other seeds, changed the energy by at most 1.9% for eight boundaries in elemental metals and eight in compounds, but two of their resistances by 5 and 9%. For one boundary each in CoAl, RhAl, IrAl, NiSi and NiSi2, 22 Å of each crystal in place of 15 changed the resistance by at most 0.4%, though a crystal's potential had strayed by up to 0.5 eV. On 15 ordered grain boundaries in 11 conductors, 25 Å of each crystal in the slab changed the resistance by at most 0.5%. As a second code, SIESTA with TBtrans repeated 21 of our smaller general boundaries and faults in PBEsol, on the same structures and by the same formula. Of those, 9 had guests, and all were drawn at random. Our DFT code's whole resistance differed from SIESTA's by a median 0.9%, and by at most 19%.", "lab_check": "This method missed its lab check. As a share of what measured polycrystals show for each boundary crossed, which is itself uncertain by up to twofold, the median resistance of three to five clean general boundaries was about 110% in Al, 30% in Cu and 30% in Ni. Against less certain measurements it was about 110% in Ag, 50% in Au and 90% in Mo. In Zn the search gave too few boundaries to compare. Earlier studies by this method missed too, as real boundaries in bulk metals resisted more than the calculated ones. These energies haven't been compared with measurements.", "geometry": {"chosen": "As one of a series of tilts about [111], with unlike planes on the two sides.", "lower grain": {"plane": "(0 1 -1)", "along_x": "[-1 -1 -1]"}, "upper grain": {"plane": "(1 5 -6)", "along_x": "[-1 -1 -1]"}, "disorientation_deg": 8.9, "that_smallest_equivalent_rotation's_axis_from_the_boundary's_normal_deg": 90, "largest_strain_of_either_grain_in_the_plane_percent": 0.62, "r²SCAN_lattice_constants_A": [3.845, 3.845, 3.845]}, "doubts": ["Some of these results are doubtful; see the notes after them."], "energy_J_m2": {"r²SCAN": 1.42, "PBEsol": 1.53, "RPBE": 1.29}, "resistance": {"r²SCAN": {"specific_resistance_fOhm_m2": 0.29, "conductance_per_fOhm_m2": 1.272, "perfect_crystal's_ballistic_conductance_per_fOhm_m2": {"lower grain": 2.0, "upper grain": 2.03}, "percent_of_channels_reflected": {"lower grain": 36.5, "upper grain": 37.3}, "percent_that_must_reflect_for_want_of_a_channel_at_the_same_wavevector_of_this_cell": {"lower grain": 2.0, "upper grain": 4.0}, "change_in_the_resistance_on_every_other_k_point_percent": -0.3}, "PBEsol": {"specific_resistance_fOhm_m2": 0.288, "conductance_per_fOhm_m2": 1.279, "perfect_crystal's_ballistic_conductance_per_fOhm_m2": {"lower grain": 2.01, "upper grain": 2.04}, "percent_of_channels_reflected": {"lower grain": 36.3, "upper grain": 37.3}, "percent_that_must_reflect_for_want_of_a_channel_at_the_same_wavevector_of_this_cell": {"lower grain": 3.0, "upper grain": 4.0}, "change_in_the_resistance_on_every_other_k_point_percent": -0.2}, "LAK": {"specific_resistance_fOhm_m2": 0.301, "conductance_per_fOhm_m2": 1.241, "perfect_crystal's_ballistic_conductance_per_fOhm_m2": {"lower grain": 1.97, "upper grain": 2.0}, "percent_of_channels_reflected": {"lower grain": 36.9, "upper grain": 37.8}, "percent_that_must_reflect_for_want_of_a_channel_at_the_same_wavevector_of_this_cell": {"lower grain": 2.0, "upper grain": 4.0}, "change_in_the_resistance_on_every_other_k_point_percent": -0.4}, "PBEsol+SOC": {"specific_resistance_fOhm_m2": 0.317, "conductance_per_fOhm_m2": 1.196, "perfect_crystal's_ballistic_conductance_per_fOhm_m2": {"lower grain": 1.91, "upper grain": 1.94}, "percent_of_channels_reflected": {"lower grain": 37.4, "upper grain": 38.4}, "percent_that_must_reflect_for_want_of_a_channel_at_the_same_wavevector_of_this_cell": {"lower grain": 3.0, "upper grain": 4.0}, "change_in_the_resistance_on_every_other_k_point_percent": -0.4}}, "its_range_across_methods_as_percent_of_their_mean": 9.9, "resistivity_that_one_such_boundary_across_a_line_every_10_nm_would_add_uOhm_cm": {"r²SCAN": 2.9, "PBEsol": 2.88, "LAK": 3.01, "PBEsol+SOC": 3.17}, "resistance_over_that_of_a_wall_that_scatters_every_electron_at_random": {"r²SCAN": 0.58, "PBEsol": 0.58, "LAK": 0.6, "PBEsol+SOC": 0.61}, "copper_by_the_same_methods": {"of": "the same boundary", "specific_resistance_fOhm_m2": {"r²SCAN": 0.0535, "PBEsol": 0.0541, "LAK": 0.0544}, "this_one's_over_that": {"r²SCAN": 5.4, "PBEsol": 5.3, "LAK": 5.5}}, "another_form_of_this_boundary": {"about": "In r²SCAN, the next form, as the relaxation's mesh ranked them.", "energy_J_m2": 1.48, "specific_resistance_fOhm_m2": 0.257}, "the_boundary": {"about": "In r²SCAN, against the perfect crystal with as many atoms. An atom is disturbed if its dozen or so nearest neighbours lie, as a root mean square, over 0.27 Å from their places on either side.", "repeat's_area_A2": 115.7, "excess_volume_A3_per_A2": 0.25, "disturbed_atoms_per_nm2": 23.3, "thickness_of_their_layer_A": 7.0, "change_in_pairs_within_3.28_A_per_nm2": {"Ir–Ir": -14.7}, "shortest_distances_A": {"Ir–Ir": {"here": 2.38, "in_the_bulk": 2.72}}, "roomiest_hole's_distance_to_its_atoms_A": {"here": 2.16, "in_the_bulk": 1.92}}, "structure": {"repeat_in_the_plane_A": [[6.6597, 0.0, 0.0], [2.2199, 17.3731, 0.0]], "lower_crystal": {"fills_the_heights_below_A": -0.678, "vectors_A": [[-2.2199, 1.5794, 0.0], [-2.2199, -3.1587, 0.0], [2.2199, 0.7897, 1.3569]], "atoms_A": [["Ir", 4.44, 8.687, 0.0]]}, "atoms_between_A": [["Ir", 4.434, 13.426, -0.046], ["Ir", 6.655, 11.846, -0.04], ["Ir", 2.214, 15.003, -0.036], ["Ir", 2.217, 10.267, -0.025], ["Ir", 6.657, 16.582, -0.013], ["Ir", 4.44, 8.687, 0.0], ["Ir", 2.222, 0.791, 0.013], ["Ir", 6.662, 7.106, 0.025], ["Ir", 6.665, 2.37, 0.036], ["Ir", 2.225, 5.527, 0.04], ["Ir", 4.445, 3.947, 0.046], ["Ir", 2.214, 12.633, 1.308], ["Ir", 6.657, 14.217, 1.316], ["Ir", 4.434, 11.052, 1.321], ["Ir", 4.443, 15.798, 1.329], ["Ir", 6.655, 9.472, 1.347], ["Ir", 0.004, 0.006, 1.351], ["Ir", 2.217, 7.892, 1.369], ["Ir", 4.445, 1.582, 1.381], ["Ir", 4.44, 6.313, 1.393], ["Ir", 2.226, 3.16, 1.396], ["Ir", 6.664, 4.737, 1.404], ["Ir", 4.436, 13.423, 2.657], ["Ir", 2.222, 15.009, 2.666], ["Ir", 6.652, 11.84, 2.668], ["Ir", 2.212, 10.256, 2.685], ["Ir", 4.432, 8.677, 2.718], ["Ir", 6.667, 16.593, 2.72], ["Ir", 2.229, 0.803, 2.745], ["Ir", 6.656, 7.102, 2.745], ["Ir", 2.221, 5.526, 2.762], ["Ir", 6.669, 2.38, 2.762], ["Ir", 4.446, 3.952, 2.771], ["Ir", 2.21, 12.626, 4.002], ["Ir", 6.655, 14.211, 4.02], ["Ir", 4.427, 11.042, 4.026], ["Ir", 4.443, 15.801, 4.033], ["Ir", 0.011, 0.017, 4.061], ["Ir", 6.648, 9.46, 4.063], ["Ir", 2.212, 7.882, 4.093], ["Ir", 4.456, 1.597, 4.106], ["Ir", 4.439, 6.31, 4.121], ["Ir", 2.232, 3.176, 4.13], ["Ir", 6.665, 4.744, 4.134], ["Ir", 2.218, 15.011, 5.33], ["Ir", 4.429, 13.416, 5.331], ["Ir", 6.643, 11.826, 5.357], ["Ir", 2.203, 10.243, 5.39], ["Ir", 6.666, 16.604, 5.41], ["Ir", 4.425, 8.662, 5.44], ["Ir", 2.24, 0.816, 5.446], ["Ir", 6.652, 7.094, 5.48], ["Ir", 6.683, 2.393, 5.491], ["Ir", 2.226, 5.529, 5.499], ["Ir", 4.457, 3.958, 5.509], ["Ir", 2.197, 12.622, 6.673], ["Ir", 6.646, 14.221, 6.697], ["Ir", 4.42, 11.029, 6.718], ["Ir", 4.444, 15.812, 6.729], ["Ir", 0.023, 0.034, 6.775], ["Ir", 6.643, 9.45, 6.778], ["Ir", 2.21, 7.865, 6.827], ["Ir", 4.469, 1.614, 6.848], ["Ir", 2.249, 3.19, 6.869], ["Ir", 4.439, 6.299, 6.877], ["Ir", 6.674, 4.753, 6.887], ["Ir", 2.197, 15.019, 7.967], ["Ir", 4.418, 13.409, 7.981], ["Ir", 6.641, 11.834, 8.034], ["Ir", 2.199, 10.235, 8.091], ["Ir", 6.646, 16.61, 8.105], ["Ir", 4.424, 8.648, 8.174], ["Ir", 2.253, 0.82, 8.182], ["Ir", 6.706, 2.413, 8.23], ["Ir", 6.652, 7.082, 8.253], ["Ir", 4.465, 3.971, 8.283], ["Ir", 2.22, 5.527, 8.287], ["Ir", 2.186, 12.642, 9.319], ["Ir", 6.62, 14.228, 9.382], ["Ir", 4.422, 11.043, 9.383], ["Ir", 4.44, 15.779, 9.384], ["Ir", 6.654, 0.035, 9.42], ["Ir", 6.642, 9.469, 9.483], ["Ir", 4.518, 1.592, 9.537], ["Ir", 2.21, 7.882, 9.576], ["Ir", 2.239, 3.192, 9.586], ["Ir", 4.436, 6.286, 9.685], ["Ir", 6.664, 4.705, 9.76], ["Ir", 2.141, 14.983, 10.534], ["Ir", 4.426, 13.43, 10.596], ["Ir", 6.639, 11.889, 10.687], ["Ir", 2.203, 10.306, 10.771], ["Ir", 4.428, 8.725, 10.887], ["Ir", 6.659, 7.14, 11.006], ["Ir", 2.225, 5.525, 11.137], ["Ir", 6.841, 2.335, 11.223], ["Ir", 4.465, 3.936, 11.239], ["Ir", 2.84, 1.516, 11.43], ["Ir", 5.155, -0.01, 11.567], ["Ir", 3.637, 16.986, 11.595], ["Ir", 5.754, 15.536, 11.703], ["Ir", 2.174, 12.742, 11.924], ["Ir", 4.428, 11.185, 12.05], ["Ir", 6.633, 9.627, 12.176], ["Ir", 2.204, 8.066, 12.311], ["Ir", 4.436, 6.465, 12.439], ["Ir", 6.655, 4.883, 12.593], ["Ir", 2.125, 15.183, 12.94], ["Ir", 2.209, 3.423, 13.01], ["Ir", 4.415, 13.646, 13.126], ["Ir", 6.632, 12.121, 13.275], ["Ir", 4.494, 1.868, 13.322], ["Ir", 2.196, 10.547, 13.451], ["Ir", 4.424, 8.984, 13.599], ["Ir", 6.64, 0.358, 13.685], ["Ir", 6.648, 7.436, 13.753], ["Ir", 2.212, 5.922, 13.942], ["Ir", 4.434, 16.151, 13.96], ["Ir", 4.459, 4.397, 14.19], ["Ir", 6.609, 14.627, 14.208], ["Ir", 6.69, 2.88, 14.512], ["Ir", 2.175, 13.08, 14.514], ["Ir", 4.41, 11.513, 14.709], ["Ir", 2.236, 1.332, 14.781], ["Ir", 6.632, 9.967, 14.868], ["Ir", 2.202, 8.421, 15.055], ["Ir", 6.63, 17.166, 15.105], ["Ir", 4.43, 6.886, 15.241], ["Ir", 6.664, 5.378, 15.463], ["Ir", 2.183, 15.633, 15.479], ["Ir", 2.237, 3.855, 15.714], ["Ir", 4.405, 14.058, 15.718], ["Ir", 6.628, 12.511, 15.917], ["Ir", 4.458, 2.318, 15.982], ["Ir", 2.188, 10.953, 16.129], ["Ir", 6.674, 0.784, 16.298], ["Ir", 4.41, 9.405, 16.316], ["Ir", 6.641, 7.881, 16.507], ["Ir", 4.431, 16.602, 16.592], ["Ir", 2.215, 6.343, 16.732], ["Ir", 6.635, 15.055, 16.868], ["Ir", 4.445, 4.814, 16.962], ["Ir", 2.186, 13.504, 17.141], ["Ir", 6.672, 3.29, 17.224], ["Ir", 4.411, 11.948, 17.358], ["Ir", 2.23, 1.756, 17.501], ["Ir", 6.634, 10.402, 17.559], ["Ir", 2.201, 8.848, 17.773], ["Ir", 4.438, 0.215, 17.779], ["Ir", 4.431, 7.316, 17.985], ["Ir", 2.21, 16.043, 18.101], ["Ir", 6.659, 5.792, 18.211], ["Ir", 4.422, 14.488, 18.348], ["Ir", 2.227, 4.26, 18.452], ["Ir", 6.636, 12.934, 18.578], ["Ir", 4.45, 2.725, 18.715], ["Ir", 2.197, 11.385, 18.802], ["Ir", 6.663, 1.187, 19.0], ["Ir", 4.42, 9.838, 19.013], ["Ir", 6.646, 8.301, 19.23], ["Ir", 4.437, 17.017, 19.267], ["Ir", 2.215, 6.762, 19.457], ["Ir", 6.65, 15.469, 19.525], ["Ir", 4.44, 5.226, 19.689], ["Ir", 2.204, 13.924, 19.793], ["Ir", 6.666, 3.695, 19.933], ["Ir", 4.423, 12.376, 20.023], ["Ir", 2.227, 2.162, 20.188], ["Ir", 6.644, 10.827, 20.245], ["Ir", 4.443, 0.621, 20.455], ["Ir", 2.206, 9.283, 20.471], ["Ir", 4.431, 7.742, 20.695], ["Ir", 2.219, 16.457, 20.745], ["Ir", 6.657, 6.205, 20.925], ["Ir", 4.433, 14.911, 21.0], ["Ir", 2.222, 4.672, 21.171], ["Ir", 6.647, 13.364, 21.24], ["Ir", 4.444, 3.135, 21.424], ["Ir", 2.207, 11.816, 21.474], ["Ir", 6.663, 1.603, 21.688], ["Ir", 4.428, 10.272, 21.699], ["Ir", 6.652, 8.729, 21.928], ["Ir", 2.221, 0.062, 21.949], ["Ir", 2.217, 7.187, 22.16], ["Ir", 6.655, 15.893, 22.207], ["Ir", 4.441, 5.65, 22.397], ["Ir", 2.212, 14.349, 22.461], ["Ir", 6.663, 4.114, 22.645], ["Ir", 4.43, 12.804, 22.699], ["Ir", 2.223, 2.575, 22.896], ["Ir", 6.651, 11.258, 22.93], ["Ir", 4.44, 1.037, 23.157], ["Ir", 2.215, 9.714, 23.163], ["Ir", 4.439, 8.172, 23.393], ["Ir", 2.216, 16.872, 23.421], ["Ir", 6.661, 6.631, 23.629], ["Ir", 4.435, 15.331, 23.674], ["Ir", 2.223, 5.091, 23.869], ["Ir", 6.654, 13.789, 23.919], ["Ir", 4.442, 3.552, 24.117], ["Ir", 2.215, 12.246, 24.159], ["Ir", 6.661, 2.015, 24.376], ["Ir", 4.438, 10.702, 24.392]], "upper_crystal": {"fills_the_heights_above_A": 24.507, "vectors_A": [[-6.6597, 0.0, 0.0], [2.2199, -8.6866, 0.0], [2.2201, -1.5412, 0.2446]], "atoms_A": [["Ir", 4.439, 10.702, 24.385]]}}, "notes_on_the_results": {"doubts": ["In PBEsol and PBEsol+SOC: a crystal's potential in the slab strays from its bulk's by over 0.15 eV somewhere, so the slab may be too short."]}, "run_times": ["r²SCAN relaxation of the bulk, in our DFT code (1 atoms): 6 s on 16 vCPUs (AMD EPYC).", "r²SCAN relaxation of the two strained crystals, in our DFT code (1 atoms): 17 s on one H200.", "search for the boundary's low forms, on the learned potentials NEP89, PET-MAD-XS and PET-MAD, 3 runs: 4,179 to 4,226 s each on 32 vCPUs (AMD EPYC, Intel Xeon).", "r²SCAN relaxation of a form of the boundary, in our DFT code, 5 runs (390 to 395 atoms): 45 to 55 s each on one H200.", "r²SCAN single points of the grains' perfect crystals, in our DFT code, 2 runs (1 atoms): 6 to 16 s each on one H200.", "r²SCAN single point of the bicrystal, in our DFT code, 2 runs (393 to 395 atoms): 201 to 215 s each on one H200.", "PBEsol relaxation of the bulk, in our DFT code (1 atoms): 6 s on 16 vCPUs (AMD EPYC).", "PBEsol single point of the bicrystal, in our DFT code (395 atoms): 70 s on one H200.", "PBEsol single points of the grains' perfect crystals, in our DFT code (1 atoms): 16 s on one H200.", "RPBE relaxation of the bulk, in our DFT code (1 atoms): 9 s on 16 vCPUs (AMD EPYC).", "RPBE single point of the bicrystal, in our DFT code (395 atoms): 118 s on one H200.", "RPBE single points of the grains' perfect crystals, in our DFT code (1 atoms): 15 s on one H200.", "r²SCAN transmission in our DFT code, 3 runs (381 to 446 atoms): 443 to 521 s each on one H200.", "PBEsol transmission in our DFT code, 2 runs (381 to 446 atoms): 276 to 324 s each on one H200.", "LAK transmission in our DFT code, 2 runs (381 to 446 atoms): 477 to 534 s each on one H200.", "transmission in our DFT code, with no result as it ran out of memory: 208 s on one H200.", "PBEsol+SOC transmission in our DFT code, in which at least one calculation stopped for want of memory, 2 runs: 6 to 1,561 s each on 32 vCPUs (AMD EPYC, Intel Xeon).", "PBEsol+SOC transmission in our DFT code (381 atoms): 3,413 s on one H200."]}